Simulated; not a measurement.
{"formula": "Na3LiHf2Te6", "space_group": "C2/m", "property": "electric field gradients and quadrupole couplings", "method": {"name": "r²SCAN+rVV10", "program": "dft", "known_error": "In our tests on 74 crystals, 83 quadrupole couplings of various elements lay typically 10% from the measured ones, and within 25% four times in five, though small ones can be far off."}, "notes": ["The gradients are for atoms at rest. Vzz is the tensor's principal value of largest size. A coupling is the size of eQVzz/h, for the isotope's tabulated quadrupole moment Q (Stone, IAEA, INDC(NDS)-0833, 2021). A site's number counts its element's sites in the structure's order.", "Spin–orbit coupling is left out, which can move the gradients at and beside Hf and Te. In our tests it moved some heavy elements' by next to nothing, and Bi's in Bi₂Se₃ by over half.", "The remaining notes are on the crystal's structure and ground state.", "Without spin–orbit coupling, a narrow gap in r²SCAN+rVV10 of a compound of Sb, Te, Hg or Tl can be too wide as well as too narrow.", "With spin–orbit coupling a gap in r²SCAN+rVV10 is usually too narrow, so it needn't be nearer the real one than the gap without."], "structure": {"cell": {"a": 7.3, "b": 12.656, "c": 7.745, "beta": 108.32}, "sites": [["Na", "2a", 0, 0, 0], ["Na", "4g", 0, 0.3387, 0], ["Li", "2d", 0, 0.5, 0.5], ["Hf", "4h", 0, 0.168, 0.5], ["Te", "4i", 0.228, 0, 0.721], ["Te", "8j", 0.2478, 0.327, 0.7232]], "relaxed_in": "r²SCAN+rVV10", "starting_structure": "a calculated one from the Alexandria database"}, "values": {"sites": {"Na1": {"Vzz_1e21_V_per_m2": -0.53, "asymmetry": 0.15, "Vzz_axis": "towards a neighbouring Te", "isotope": "23Na", "quadrupole_coupling_size_MHz": 1.33, "highest_NQR_line_MHz": 0.669}, "Na2": {"Vzz_1e21_V_per_m2": 0.27, "asymmetry": 0.39, "Vzz_axis": "at 87° to its shortest bond (to Te)", "isotope": "23Na", "quadrupole_coupling_size_MHz": 0.677, "highest_NQR_line_MHz": 0.347}, "Li": {"Vzz_1e21_V_per_m2": -0.013, "asymmetry": 0.2, "isotope": "7Li", "quadrupole_coupling_size_MHz": 0.013, "highest_NQR_line_MHz": 0.006}, "Hf": {"Vzz_1e21_V_per_m2": -2.54, "asymmetry": 0.03, "isotope": "177Hf", "quadrupole_coupling_size_MHz": 207, "highest_NQR_line_MHz": 44.3}, "Te1": {"Vzz_1e21_V_per_m2": -7.02, "asymmetry": 0.21}, "Te2": {"Vzz_1e21_V_per_m2": -6.31, "asymmetry": 0.29}}}, "ground_state": {"method": "r²SCAN+rVV10", "program": "dft", "energy_above_hull_meV_per_atom": 2, "magnetic_order": "none"}, "run_times": {"this_property": ["r²SCAN+rVV10 single point with electric field gradients (12 atoms, 5×5×5 k-mesh): 6 s on 16 vCPUs (AMD EPYC)."]}}